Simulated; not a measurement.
{"formula": "Li2SrPaF8", "space_group": "I-4", "property": "refractive index and optical absorption", "method": {"name": "r²SCAN by independent particles, moved to HSE06's gap, without excitons, local fields, phonons or spin–orbit coupling", "program": "dft", "known_error": "We have no test on magnets, and in our tests on 54 other crystals with direct gaps over 1.2 eV, it missed the refractive index measured below the gap by 3% on average."}, "notes": ["Spin–orbit coupling, which is left out, splits a partly filled f shell, and may change the gap and this spectrum markedly.", "The onsets share the error of HSE06's gap. We have no test on such magnets, and in our tests on four magnetic dioxides of actinides HSE06 missed the measured gap by 0.3 eV on average.", "The remaining notes are on the crystal's structure and ground state.", "Few compounds of Pa have been made, so a missing competing phase is likelier than usual.", "A partly filled 5f shell has several states in r²SCAN, and a calculation can end in one that is up to 0.1 eV per atom above the lowest, with another gap and another ranking of the magnetic orders.", "r²SCAN puts the filled 5f levels of protactinium too high and the empty ones too low, so the real gap may be much wider than r²SCAN's, as it was by 1.5 to 2 eV in our tests of three dioxides.", "With spin–orbit coupling a gap in r²SCAN is usually too narrow, so it needn't be nearer the real one than the gap without.", "r²SCAN can choose the wrong magnetic order, or give one to a crystal that really has none."], "caution": "Some of these results are doubtful; see the notes after them.", "structure": {"cell": {"a": 5.289, "c": 11.462}, "sites": [["Li", "2a", 0, 0, 0], ["Li", "2c", 0, 0.5, 0.25], ["Sr", "2b", 0, 0, 0.5], ["Pa", "2d", 0, 0.5, 0.75], ["F", "8g", 0.1397, 0.2731, 0.9137], ["F", "8g", 0.1624, 0.7788, 0.3203]], "relaxed_in": "r²SCAN", "starting_structure": "a calculated one from the Alexandria database"}, "values": {"refractive_index_at_long_wavelengths": 1.48, "electronic_permittivity": 2.18, "refractive_index_at_589_nm": 1.49, "refractive_index_at_589_nm_by_polarisation": {"across c": 1.48, "along c": 1.5}, "birefringence_at_long_wavelengths": 0.02, "birefringence_at_589_nm": 0.021, "abbe_number": 89, "onset_of_direct_absorption_at_1_per_μm_eV": 4.02, "onset_above_band_gap_eV": 0.65, "onset_of_direct_absorption_at_10_per_μm_eV": 6.05, "direct_absorption_at_589_nm_per_μm": 0, "efficiency_of_an_ideal_solar_cell_0.5_μm_thick_by_direct_absorption_percent": 0.2}, "ground_state": {"method": "r²SCAN", "program": "dft", "energy_above_hull_meV_per_atom": 0, "magnetic_order": "ferromagnetic", "kind_of_order_is_decided_in_this_method": false}, "notes_on_the_results": {"notes": ["Every transition is moved up by 2.34 eV, which makes the least direct gap 3.37 eV, as in HSE06. That is also its band gap.", "The transition across r²SCAN's least direct gap, at Γ, is forbidden or nearly so: its Kane energy 2|p|²/m is under 0.01 eV. No transition at that point up to 3.0 eV higher has a mean Kane energy of 1 eV.", "Direct absorption that is under 1 per μm, but can still matter in a thick piece, begins at the least direct gap of 3.37 eV.", "Some polarisation reaches 1 per μm at 3.52 eV, and each has done so by 6.03 eV. But they don't all reach it at once until 8.77 eV. By axis, it is first reached at 3.52 eV across c and 6.02 eV along c.", "Up to 10 eV, the mean ε₂, smoothed by 0.1 eV, has peaks of 0.43 at 6.1 eV and 1.2 at 9.8 eV.", "The shift exceeds the gap that it corrects, so the strength of the absorption near the edge is uncertain. Where that absorption is strong, the index is uncertain too, even at long wavelengths. In a magnet one shift for all transitions is crude, and those within an ion's own shell, which colour many such crystals, are missing. With Pa, spin–orbit coupling could lower the edge by anything from almost nothing to about 1.2 eV, and no value from this spectrum is corrected for that. If p, d or f levels of Pa form a band edge, spin–orbit coupling mixes them, which can brighten a weak or forbidden transition, though not one that parity forbids, and can shrink the spread between polarisations. r²SCAN misplaces the f levels of Pa, so the transitions from or to them are unreliable.", "The remaining notes are on the crystal's structure and ground state.", "The ground state's moments on protactinium are the spins alone, without the orbital moments that spin–orbit coupling brings. The real moments on protactinium, and their order, may be quite different, or they may vanish.", "The magnetic order is undecided, since the lowest states are too close to rank with confidence."]}, "run_times": {"this_property": ["HSE06 single point, 2 runs (12 atoms, 4×4×4 k-mesh, spin-polarised): 39 to 59 s each on 16 vCPUs (Intel Xeon).", "PBEsol+U single point, 2 runs (12 atoms, 16 k-points, spin-polarised): 4 to 10 s each on 4 vCPUs (Intel Xeon).", "PBEsol+U search for the lowest filling of the orbitals (12 atoms, 16 k-points, spin-polarised, light settings): 24 s on 4 vCPUs (Intel Xeon).", "r²SCAN single point with independent-particle optics, 2 runs (12 atoms, 256 k-points, spin-polarised): 1.8 min (1 k-point for the optics, 33 empty bands) and 9.2 min (53 empty bands, k·p interpolation between the k-points) on 4 vCPUs (Intel Xeon).", "Together these used 73 vCPU-minutes."]}}